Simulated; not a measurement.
{"formula": "Rb2MgSnF6", "space_group": "Fm-3m", "property": "refractive index and optical absorption", "method": {"name": "r²SCAN by independent particles, moved to HSE06's gap, without excitons, local fields, phonons or spin–orbit coupling", "program": "dft", "known_error": "In our tests on 54 crystals with direct gaps over 1.2 eV, it missed the refractive index measured below the gap by 3% on average, while Abbe numbers were about a quarter too high, and absorption near the edge was often only half the measured."}, "notes": ["The onsets rest on HSE06's gap, which is too narrow in such halides, and leave out excitons, which lower a real edge and so take back part of that error. In our tests on five, that gap lay from 1.5 eV under the measured edge of absorption to 0.3 above it.", "The remaining notes are on the crystal's structure and ground state.", "The gap of a halide in r²SCAN is typically 25 to 35% too narrow, by our tests."], "caution": "Some of these results are doubtful; see the notes after them.", "values": {"refractive_index_at_long_wavelengths": 1.6, "electronic_permittivity": 2.55, "refractive_index_at_589_nm": 1.62, "abbe_number": 33, "onset_of_direct_absorption_at_1_per_μm_eV": 5.6, "onset_above_band_gap_eV": 0.16, "onset_of_direct_absorption_at_10_per_μm_eV": 5.63, "direct_absorption_at_589_nm_per_μm": 0, "efficiency_of_an_ideal_solar_cell_0.5_μm_thick_by_direct_absorption_percent": 0.0}, "structure": {"cell": {"a": 8.716}, "sites": [["Rb", "8c", 0.25, 0.25, 0.25], ["Mg", "4a", 0, 0, 0], ["Sn", "4b", 0.5, 0.5, 0.5], ["F", "24e", 0.229, 0, 0]], "relaxed_in": "r²SCAN", "starting_structure": "a calculated one from the Alexandria database"}, "ground_state": {"method": "r²SCAN", "program": "dft", "energy_above_hull_meV_per_atom": 78, "magnetic_order": "none"}, "notes_on_the_results": {"notes": ["Every transition is moved up by 0.80 eV, which makes the least direct gap 5.60 eV, as in HSE06. The band gap in HSE06 is 5.44 eV, and without phonons nothing is absorbed between the two.", "The transition across r²SCAN's least direct gap, at L, is allowed: its Kane energy 2|p|²/m is 2.08 eV, as a mean over polarisations.", "Up to 13 eV, the mean ε₂, smoothed by 0.1 eV, has peaks of 4.9 at 5.9 eV, 6.3 at 6.4 eV, 2.1 at 8.9 eV and 1.8 at 9.7 eV.", "Spin–orbit coupling, which is left out, narrows the least direct gap by 0.06 eV, and may move the onsets by as much."]}, "run_times": {"this_property": ["HSE06 single point with band energies (10 atoms, 3×3×3 k-mesh, bands at 3 k-points): 9 s on 16 vCPUs (Intel Xeon).", "r²SCAN single point with independent-particle optics (10 atoms, 5×5×5 k-mesh, 77 bands, k·p interpolation between the k-points): 22 s on 4 vCPUs (Intel Xeon).", "r²SCAN single point with independent-particle optics (10 atoms, 5×5×5 k-mesh, 1 k-point for the optics, 22 empty bands): 10 s on 4 vCPUs (Intel Xeon).", "Together these used 4.5 vCPU-minutes."]}}